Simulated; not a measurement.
{"formula": "NaY2US6", "space_group": "R3", "property": "effective masses", "method": {"name": "r²SCAN+rVV10 without spin–orbit coupling or phonons, as the bare bands' conductivity masses, averaged over each edge's carriers at 300 K", "program": "The DFT code and BoltzTraP2 26.3.1"}, "notes": ["A carrier's mass is the harmonic mean over directions.", "The distance to the next band is the least at one k-point, among the states within 0.1 eV of the edge.", "A density-of-states mass is that of one band with both spins which would hold as many carriers.", "The moments are held in their order, which a real crystal may have lost at 300 K. Another order, even of nearly the same energy, can halve or double a heavy mass.", "Values are capped at 50 mₑ. A heavier mass is only rough, and the interpolation's noise can make it far too light.", "In reality an actinide's 5f bands are much changed by spin–orbit coupling and by correlation, which are left out, so the figures for any edge that is made of them are only a rough guide.", "Coordinates of k are in the reciprocal axes of the conventional cell.", "The remaining notes are on the crystal's structure and ground state.", "A partly filled 5f shell has several states in r²SCAN, and a calculation can end in one that is up to 0.1 eV per atom above the lowest, with another gap and another ranking of the magnetic orders.", "The ground state's moments on uranium are the spins alone, without the orbital moments that spin–orbit coupling brings. The real moments on uranium, and their order, may be quite different, or they may vanish.", "r²SCAN puts the filled 5f levels of uranium too high and the empty ones too low, so the real gap may be much wider than r²SCAN's.", "With spin–orbit coupling a gap in r²SCAN+rVV10 is usually too narrow, so it needn't be nearer the real one than the gap without.", "r²SCAN+rVV10 can choose the wrong magnetic order, or give one to a crystal that really has none."], "caution": "Some of these results are doubtful; see the notes after them.", "values": {"electron_mass_mₑ": 7.6, "electron_masses_by_direction_mₑ": {"in the ab plane": 11, "along c": 4.7}, "electron_density_of_states_mass_mₑ": 9.6, "effective_density_of_conduction_states_at_300_K_per_cm3": 7.4e+20, "conduction_bottom_at": "near k = (0.17, 0.22, 1.44)", "distance_to_the_next_conduction_band_of_its_spin_eV": 0.02, "distance_to_the_conduction_bottom_of_the_other_spin_eV": 0.45, "hole_mass_mₑ": "over 50", "hole_masses_by_direction_mₑ": {"in the ab plane": "over 50", "along c": "over 50"}, "hole_density_of_states_mass_mₑ": 26, "effective_density_of_valence_states_at_300_K_per_cm3": 3.4e+21, "valence_top_at": "zone-boundary point k = (0, 0.5, 1)", "distance_to_the_next_valence_band_of_its_spin_eV": 0.65, "distance_to_the_valence_top_of_the_other_spin_eV": 0.65}, "structure": {"cell": {"a": 6.87, "c": 18.435}, "sites": [["Na", "3a", 0, 0, 0], ["Y", "3a", 0, 0, 0.2031], ["Y", "3a", 0, 0, 0.7145], ["U", "3a", 0, 0, 0.517], ["S", "9b", 0.008, 0.3602, 0.7773], ["S", "9b", 0.0538, 0.6888, 0.2753]], "relaxed_in": "r²SCAN+rVV10", "starting_structure": "a calculated one from the Alexandria database"}, "ground_state": {"method": "r²SCAN+rVV10", "program": "dft", "energy_above_hull_meV_per_atom": 64, "magnetic_order": "ferromagnetic", "kind_of_order_is_decided_in_this_method": false}, "notes_on_the_results": {"notes": ["The valence band comes within 0.02 eV of its top at a point near k = (0.17, 0.22, 1.44) too.", "Holes, whose edge lies at the zone-boundary point k = (0, 0.5, 1): 1300 mₑ in the ab plane and 2200 along c, with a harmonic mean of 1500. Their band comes within 0.02 eV of that edge at a point near k = (0.17, 0.22, 1.44), where the gap counts as direct. Their density-of-states mass, that of one band with both spins which would hold as many carriers as all their valleys do, is 26.5 mₑ. At the edge's own wavevector, the next band of its spin lies 0.67 eV lower. Among the states within 0.1 eV of the edge, that vertical distance falls to about 0.65 eV. The other spin's edge lies about 0.65 eV lower.", "HSE06 puts the valence top near k = (0.33, 0.33, 0), so the holes' masses may differ from these.", "The gap of these bands, 1.40 eV, is well under HSE06's, 2.83, so their edges may be other states than the real ones, or have other shapes.", "The remaining notes are on the crystal's structure and ground state.", "The magnetic order is undecided, since the lowest states are too close to rank with confidence."], "on_the_method": {"known_error": "We have no test on magnets or on bands as narrow as its electrons' and holes', whose masses depend strongly on the functional, and whose real carriers often hop as small polarons."}}, "run_times": {"this_property": ["r²SCAN+rVV10 single point with band energies, 5 runs (10 atoms, 196 k-points, spin-polarised): from 17 s (bands at 2 k-points) to 63 s (bands at 320 k-points) on 16 vCPUs (Intel Xeon), summing to 3.0 min.", "BoltzTraP2, band interpolation and Boltzmann transport (10 atoms, 9 bands, 292 irreducible k-points): 5 s on 4 vCPUs (AMD EPYC).", "Together these used 48 vCPU-minutes."]}}